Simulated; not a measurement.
{"formula": "Hf2ZnN", "space_group": "Cmcm", "property": "relaxed structure and formation energy", "method": {"name": "r²SCAN", "program": "dft", "known_error": "On compounds other than oxides and halides in our tests, it missed measured formation enthalpies by 0.06 eV per atom and volumes by 1.6% on average. Its competing phases and elements may have used one too. Put on one zero, their energies agreed within 0.13 meV per atom in nine of ten, but about one magnetic run in fifty ended in another state."}, "notes": ["A learned potential took the relaxation's first steps, and DFT finished it. No distortion of lower symmetry was looked for, except any that an order of spins or orbitals brings, so the crystal may be unstable against one.", "The values with spin–orbit coupling rest on a further run, with no atom moved. All the others leave it out.", "The hull is built from a list of measured and predicted phases of these elements, in the same method. Most of those were relaxed by a learned potential and then loosely by DFT, which in a few left the potential's cell as it was.", "In our tests the cohesive energies of 22 transition metals missed by 0.4 eV per atom on average, and a compound carries its elements' errors in proportion.", "The states at the Fermi level are averaged over about 0.1 eV.", "A label such as Hf1 counts that element's sites, in the structure's order.", "The formation energy is relative to hcp Hf, hcp Zn and N₂ molecules.", "Our list of phases has no other structure of this formula, so none was compared."], "values": {"formation_energy_eV_per_atom": -1.094, "energy_above_hull_meV_per_atom": 41, "cohesive_energy_eV_per_atom": 5.84, "band_gap_eV": 0.0, "states_at_fermi_level_per_eV_per_atom": 0.39, "unenhanced_sommerfeld_coefficient_mJ_per_K2_per_mol_of_atoms": 0.93, "density_g_per_cm3": 12.11, "volume_Å3_per_atom": 14.96, "magnetic_order": "none", "formation_energy_with_spin_orbit_eV_per_atom": -1.093, "band_gap_with_spin_orbit_eV": 0.0, "states_at_fermi_level_with_spin_orbit_per_eV_per_atom": 0.4, "dimensions_of_bonding": 3, "is_polar": false, "nearest_neighbours_Å": {"Hf–N": 2.19, "Zn–Zn": 2.55}, "neighbours": {"Hf1": "2 N at 2.24 Å (92° apart), 6 Zn at 2.95 Å and 7 Hf (1 at 3.13, 4 at 3.22 and 2 at 3.23 Å)", "Hf2": "4 N (2 at 2.19 and 2 at 2.26 Å), 1 Zn at 2.88 Å and 11 Hf at 3.06 to 3.23 Å", "Zn": "4 Zn (2 at 2.55 and 2 at 3.23 Å, the nearest two 118° apart) and 7 Hf (1 at 2.88 and 6 at 2.95 Å)", "N": "6 Hf (2 at 2.19, 2 at 2.24 and 2 at 2.26 Å) [NHf₆ octahedron, angles 87 to 93°]"}, "lowest_mixture_of_other_formulas": [{"formula": "Hf3Zn3N", "space_group": "Fd-3m", "share_of_atoms": 0.583, "formation_energy_eV_per_atom": -0.796, "structure_is_from": "the Materials Project"}, {"formula": "Hf3N2", "space_group": "R-3m", "share_of_atoms": 0.417, "formation_energy_eV_per_atom": -1.608, "structure_is_from": "the Materials Project"}], "energy_above_that_mixture_meV_per_atom": 41}, "structure": {"cell": {"a": 3.227, "b": 16.951, "c": 4.376}, "sites": [["Hf", "4c", 0, 0.1068, 0.25], ["Hf", "4c", 0, 0.2915, 0.25], ["Zn", "4c", 0, 0.4611, 0.25], ["N", "4c", 0, 0.6984, 0.25]], "relaxed_in": "r²SCAN", "before_relaxation": {"source": "a calculated one from the Alexandria database", "space_group": "Cmcm", "cell": {"a": 3.238, "b": 17.06, "c": 4.413}, "sites": [["Hf", "4c", 0, 0.1083, 0.25], ["Hf", "4c", 0, 0.2909, 0.25], ["Zn", "4c", 0, 0.4605, 0.25], ["N", "4c", 0, 0.6986, 0.25]]}}, "notes_on_the_results": {"notes": ["The relaxed crystal is itself among the listed phases, one built by analogy with a form of Ti₂ZnN.", "No lower state came from starting with parallel or opposed spins."]}, "run_times": {"relaxation_and_ground_state": ["The learned potential PET-MAD, first guess at the structure, which DFT may not use (8 atoms): 11 s on 4 vCPUs (Intel Xeon).", "r²SCAN single point, 9 runs (8 atoms): from 9 s (336 k-points, light settings) to 22 s (336 k-points, spin-polarised, light settings) on 4 vCPUs (AMD EPYC), summing to 2.1 min.", "r²SCAN single point, 4 runs (16 atoms, spin-polarised, light settings): from 15 s (168 k-points) to 29 s (192 k-points) on 16 vCPUs (AMD EPYC), summing to 78 s.", "r²SCAN relaxation, 2 runs (8 atoms): 13 s (825 k-points, 5 steps) and 16 s (336 k-points, 6 steps) on 16 vCPUs.", "r²SCAN single point with band energies (8 atoms, 384 k-points, bands at 292 k-points): 11 s on 16 vCPUs (AMD EPYC).", "r²SCAN single point with density of states (8 atoms, 189 k-points, 1,512-point k-mesh for the density of states): 7 s on 16 vCPUs (AMD EPYC).", "r²SCAN+SOC single point with density of states (8 atoms, 189 k-points, 1,512-point k-mesh for the density of states): 33 s on 16 vCPUs (AMD EPYC).", "Together these used 51 vCPU-minutes."]}}